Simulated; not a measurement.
{"formula": "Ba4BiO6", "space_group": "R-3c", "property": "shifts of the vibrations at Γ with pressure", "method": {"name": "harmonic modes at Γ, from force constants by displacements in r²SCAN, in cells with 2% less and more volume, with the shape and atoms relaxed, in the same magnetic order", "program": "The DFT code, with our own scripts for the modes and their slopes", "known_error": "In our only test on a metal, Sb, the slope was nearly twice the measured one, while in 14 insulators without moments, half of 62 measured slopes, all under 10 cm⁻¹ per GPa, were met within 0.4."}, "notes": ["A Grüneisen parameter is −d ln ν/d ln V, and a slope is that times the frequency over the bulk modulus, both at zero pressure and 0 K.", "Under 50 cm⁻¹ neither a Grüneisen parameter nor a slope counts as a value, since a small error in the forces can change them much.", "In our tests, two codes' Grüneisen parameters differed by up to 0.15 for lines above 170 cm⁻¹, and mostly by up to 0.4 for those from 90 to 150, and none under 90 was compared. For a line near 90 cm⁻¹ that pressure softens fast, they were −5.9 and −4.4.", "In our tests on 20 non-magnetic metals in r²SCAN, 1.5 times the k-points along each axis changed the highest line's Grüneisen parameter by 3% or less in 18, and by 10 and 14% in the other two.", "The k-points can move a metal's low modes far: in our tests a denser mesh raised one by half in one metal, and made a large imaginary one real in another.", "The vibrations are calculated without spin–orbit coupling, which can shift them with such heavy atoms.", "The remaining notes are on the crystal's structure and ground state.", "Without a U, r²SCAN can turn an insulating oxide or halide with moments into a metal.", "r²SCAN can give a metal moments that are too large, or that the real one lacks, and can choose the wrong order."], "caution": "Some of these results are doubtful; see the notes after them.", "structure": {"cell": {"a": 10.596, "c": 12.969}, "sites": [["Ba", "6a", 0, 0, 0.25], ["Ba", "18e", 0.3596, 0, 0.25], ["Bi", "6b", 0, 0, 0], ["O", "36f", 0.0271, 0.1874, 0.3974]], "relaxed_in": "r²SCAN", "starting_structure": "a calculated one from the Alexandria database"}, "values": {"highest_mode_slope_cm-1_per_GPa": 5.9, "highest_mode_gruneisen_parameter": 0.98, "least_gruneisen_parameter_of_modes_from_50_cm-1": 0.89, "modes": [{"frequency_cm-1": 47, "symmetry": "Eg", "allowed_in": "Raman", "gruneisen_parameter": null, "slope_cm-1_per_GPa": null, "kinetic_energy_and_motion": "Ba 89%"}, {"frequency_cm-1": 57, "symmetry": "Eu", "allowed_in": "infrared", "gruneisen_parameter": 2.3, "slope_cm-1_per_GPa": 1.7, "kinetic_energy_and_motion": "Ba 60%, Bi 35%"}, {"frequency_cm-1": 65, "symmetry": "A2u", "allowed_in": "infrared", "gruneisen_parameter": 2.7, "slope_cm-1_per_GPa": 2.3, "kinetic_energy_and_motion": "Ba 71%, Bi 27%"}, {"frequency_cm-1": 73, "symmetry": "Eu", "allowed_in": "infrared", "gruneisen_parameter": 2.2, "slope_cm-1_per_GPa": 2.1, "kinetic_energy_and_motion": "Ba 96%"}, {"frequency_cm-1": 75, "symmetry": "A2g", "allowed_in": "neither Raman nor infrared", "gruneisen_parameter": 3.1, "slope_cm-1_per_GPa": 3.1, "kinetic_energy_and_motion": "Ba 99%"}, {"frequency_cm-1": 77, "symmetry": "A1g", "allowed_in": "Raman", "gruneisen_parameter": 2.9, "slope_cm-1_per_GPa": 3.0, "kinetic_energy_and_motion": "Ba 100%"}, {"frequency_cm-1": 78, "symmetry": "Eg", "allowed_in": "Raman", "gruneisen_parameter": 2.5, "slope_cm-1_per_GPa": 2.5, "kinetic_energy_and_motion": "Ba 99%"}, {"frequency_cm-1": 87, "symmetry": "A2u", "allowed_in": "infrared", "gruneisen_parameter": 2.8, "slope_cm-1_per_GPa": 3.2, "kinetic_energy_and_motion": "Ba 95%"}, {"frequency_cm-1": 93, "symmetry": "Eu", "allowed_in": "infrared", "gruneisen_parameter": 1.3, "slope_cm-1_per_GPa": 1.6, "kinetic_energy_and_motion": "Bi 56%, Ba 27%, O 17%; shifts BiO₆ groups"}, {"frequency_cm-1": 96, "symmetry": "A1u", "allowed_in": "neither Raman nor infrared", "gruneisen_parameter": 2.1, "slope_cm-1_per_GPa": 2.7, "kinetic_energy_and_motion": "Ba 78%, Bi 16%"}, {"frequency_cm-1": 103, "symmetry": "Eg", "allowed_in": "Raman", "gruneisen_parameter": 3.5, "slope_cm-1_per_GPa": 4.7, "kinetic_energy_and_motion": "Ba 95%"}, {"frequency_cm-1": 114, "symmetry": "A2g", "allowed_in": "neither Raman nor infrared", "gruneisen_parameter": 2.6, "slope_cm-1_per_GPa": 3.9, "kinetic_energy_and_motion": "Ba 95%"}, {"frequency_cm-1": 115, "symmetry": "Eu", "allowed_in": "infrared", "gruneisen_parameter": 3.1, "slope_cm-1_per_GPa": 4.7, "kinetic_energy_and_motion": "Ba 71%, O 18%"}, {"frequency_cm-1": 122, "symmetry": "Eg", "allowed_in": "Raman", "gruneisen_parameter": 1.9, "slope_cm-1_per_GPa": 3.1, "kinetic_energy_and_motion": "Ba 97%"}, {"frequency_cm-1": 124, "symmetry": "A2g", "allowed_in": "neither Raman nor infrared", "gruneisen_parameter": 4.0, "slope_cm-1_per_GPa": 6.5, "kinetic_energy_and_motion": "O 90%; turns BiO₆ groups"}, {"frequency_cm-1": 125, "symmetry": "Eu", "allowed_in": "infrared", "gruneisen_parameter": 2.9, "slope_cm-1_per_GPa": 4.8, "kinetic_energy_and_motion": "Ba 63%, O 27%"}, {"frequency_cm-1": 131, "symmetry": "A1u", "allowed_in": "neither Raman nor infrared", "gruneisen_parameter": 1.6, "slope_cm-1_per_GPa": 2.9, "kinetic_energy_and_motion": "Bi 65%, Ba 19%, O 17%; shifts BiO₆ groups"}, {"frequency_cm-1": 136, "symmetry": "A2u", "allowed_in": "infrared", "gruneisen_parameter": 3.0, "slope_cm-1_per_GPa": 5.3, "kinetic_energy_and_motion": "O 87%; bends BiO₆ groups"}, {"frequency_cm-1": 151, "symmetry": "A2g", "allowed_in": "neither Raman nor infrared", "gruneisen_parameter": 1.3, "slope_cm-1_per_GPa": 2.6, "kinetic_energy_and_motion": "Ba 90%"}, {"frequency_cm-1": 167, "symmetry": "A2u", "allowed_in": "infrared", "gruneisen_parameter": 2.1, "slope_cm-1_per_GPa": 4.6, "kinetic_energy_and_motion": "O 55%, Ba 31%"}, {"frequency_cm-1": 176, "symmetry": "A1g", "allowed_in": "Raman", "gruneisen_parameter": 2.54, "slope_cm-1_per_GPa": 5.9, "kinetic_energy_and_motion": "O 100%; turns BiO₆ groups"}, {"frequency_cm-1": 181, "symmetry": "Eu", "allowed_in": "infrared", "gruneisen_parameter": 1.08, "slope_cm-1_per_GPa": 2.6, "kinetic_energy_and_motion": "O 64%, Bi 28%; bends BiO₆ groups"}, {"frequency_cm-1": 189, "symmetry": "A1u", "allowed_in": "neither Raman nor infrared", "gruneisen_parameter": 1.79, "slope_cm-1_per_GPa": 4.4, "kinetic_energy_and_motion": "O 90%; bends BiO₆ groups"}, {"frequency_cm-1": 189, "symmetry": "Eu", "allowed_in": "infrared", "gruneisen_parameter": 1.34, "slope_cm-1_per_GPa": 3.3, "kinetic_energy_and_motion": "O 82%, Bi 16%"}, {"frequency_cm-1": 190, "symmetry": "Eg", "allowed_in": "Raman", "gruneisen_parameter": 1.95, "slope_cm-1_per_GPa": 4.9, "kinetic_energy_and_motion": "O 91%; turns BiO₆ groups"}, {"frequency_cm-1": 208, "symmetry": "Eg", "allowed_in": "Raman", "gruneisen_parameter": 2.03, "slope_cm-1_per_GPa": 5.6, "kinetic_energy_and_motion": "O 93%; turns BiO₆ groups"}, {"frequency_cm-1": 220, "symmetry": "Eu", "allowed_in": "infrared", "gruneisen_parameter": 2.23, "slope_cm-1_per_GPa": 6.5, "kinetic_energy_and_motion": "O 93%; stretches Bi–O antisymmetrically"}, {"frequency_cm-1": 222, "symmetry": "A2u", "allowed_in": "infrared", "gruneisen_parameter": 1.18, "slope_cm-1_per_GPa": 3.5, "kinetic_energy_and_motion": "O 73%, Bi 23%; bends BiO₆ groups"}, {"frequency_cm-1": 237, "symmetry": "A2g", "allowed_in": "neither Raman nor infrared", "gruneisen_parameter": 1.89, "slope_cm-1_per_GPa": 5.9, "kinetic_energy_and_motion": "O 98%; stretches Bi–O symmetrically"}, {"frequency_cm-1": 241, "symmetry": "A2u", "allowed_in": "infrared", "gruneisen_parameter": 1.9, "slope_cm-1_per_GPa": 6.0, "kinetic_energy_and_motion": "O 67%, Ba 22%; stretches Bi–O antisymmetrically"}, {"frequency_cm-1": 253, "symmetry": "Eu", "allowed_in": "infrared", "gruneisen_parameter": 1.67, "slope_cm-1_per_GPa": 5.5, "kinetic_energy_and_motion": "O 96%; bends BiO₆ groups"}, {"frequency_cm-1": 264, "symmetry": "Eg", "allowed_in": "Raman", "gruneisen_parameter": 1.06, "slope_cm-1_per_GPa": 3.7, "kinetic_energy_and_motion": "O 99%; bends BiO₆ groups"}, {"frequency_cm-1": 273, "symmetry": "Eu", "allowed_in": "infrared", "gruneisen_parameter": 1.17, "slope_cm-1_per_GPa": 4.2, "kinetic_energy_and_motion": "O 93%; bends BiO₆ groups"}, {"frequency_cm-1": 285, "symmetry": "A1u", "allowed_in": "neither Raman nor infrared", "gruneisen_parameter": 1.48, "slope_cm-1_per_GPa": 5.6, "kinetic_energy_and_motion": "O 89%; stretches Bi–O antisymmetrically"}, {"frequency_cm-1": 292, "symmetry": "A2g", "allowed_in": "neither Raman nor infrared", "gruneisen_parameter": 1.17, "slope_cm-1_per_GPa": 4.5, "kinetic_energy_and_motion": "O 95%; bends BiO₆ groups"}, {"frequency_cm-1": 299, "symmetry": "Eg", "allowed_in": "Raman", "gruneisen_parameter": 1.07, "slope_cm-1_per_GPa": 4.2, "kinetic_energy_and_motion": "O 99%; bends BiO₆ groups"}, {"frequency_cm-1": 363, "symmetry": "Eu", "allowed_in": "infrared", "gruneisen_parameter": 1.19, "slope_cm-1_per_GPa": 5.7, "kinetic_energy_and_motion": "O 94%; bends BiO₆ groups"}, {"frequency_cm-1": 367, "symmetry": "Eg", "allowed_in": "Raman", "gruneisen_parameter": 1.33, "slope_cm-1_per_GPa": 6.4, "kinetic_energy_and_motion": "O 100%; stretches Bi–O antisymmetrically"}, {"frequency_cm-1": 370, "symmetry": "A1g", "allowed_in": "Raman", "gruneisen_parameter": 0.9, "slope_cm-1_per_GPa": 4.4, "kinetic_energy_and_motion": "O 100%; bends BiO₆ groups"}, {"frequency_cm-1": 374, "symmetry": "A1u", "allowed_in": "neither Raman nor infrared", "gruneisen_parameter": 0.89, "slope_cm-1_per_GPa": 4.4, "kinetic_energy_and_motion": "O 98%; bends BiO₆ groups"}, {"frequency_cm-1": 403, "symmetry": "Eg", "allowed_in": "Raman", "gruneisen_parameter": 1.05, "slope_cm-1_per_GPa": 5.6, "kinetic_energy_and_motion": "O 99%; stretches Bi–O antisymmetrically"}, {"frequency_cm-1": 458, "symmetry": "A1g", "allowed_in": "Raman", "gruneisen_parameter": 0.98, "slope_cm-1_per_GPa": 5.9, "kinetic_energy_and_motion": "O 100%; stretches Bi–O symmetrically"}], "bulk_modulus_GPa": 76, "percent_change_of_axes_for_1_percent_of_volume": {"a": 0.39, "c": 0.21}}, "ground_state": {"method": "r²SCAN", "program": "dft", "energy_above_hull_meV_per_atom": 36, "magnetic_order": "ferromagnetic", "kind_of_order_is_decided_in_this_method": false}, "notes_on_the_results": {"notes": ["If it's really a metal, free electrons largely hide the infrared lines.", "A separate calculation of its harmonic spectrum, by frozen waves, found no imaginary mode at its own wavevectors.", "The remaining notes are on the crystal's structure and ground state.", "The magnetic order is undecided, since a rougher run with opposed spins, which are slight within the atomic spheres, ended near or below parallel spins and wasn't followed up.", "The ground state's Fermi level lies about 0.7 eV above a gap of about 0.8 eV, with 2 electrons between them for every 22 atoms, and about 0.6 eV below a gap of about 1.3 eV, with 2 holes between them for every 22 atoms.", "By the formula's charges, its Bi has a partly filled s shell, so in the real crystal those ions may split into two valences, and have no moments. In our tests the lowest forms of BaBiO₃, SrBiO₃ and BiO₂ had two Bi sites and no moments."]}, "run_times": {"this_property": ["r²SCAN relaxation in a fixed cell, 5 runs (22 atoms, 256 k-points, spin-polarised): from 26 s (1 step) to 44 s (4 steps) on 16 vCPUs (AMD EPYC), summing to 2.9 min.", "r²SCAN finite-difference Γ-point phonons with their ground state, 3 runs (22 atoms, 256 k-points, spin-polarised): 27 to 30 min each on 16 vCPUs (AMD EPYC), summing to 86 min.", "Together these used 24 vCPU-hours."]}}